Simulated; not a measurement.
{"formula": "Cs4ZnH6", "space_group": "Cm", "property": "electric field gradients and quadrupole couplings", "method": {"name": "r²SCAN+rVV10", "program": "dft", "known_error": "In our tests on 74 crystals, 83 quadrupole couplings of various elements lay typically 10% from the measured ones, and within 25% four times in five, though small ones can be far off."}, "notes": ["The gradients are for atoms at rest. Vzz is the tensor's principal value of largest size. A coupling is the size of eQVzz/h, for the isotope's tabulated quadrupole moment Q (Stone, IAEA, INDC(NDS)-0833, 2021). A site's number counts its element's sites in the structure's order.", "Our tests had no ²H.", "The remaining notes are on the crystal's structure and ground state.", "The gap in r²SCAN+rVV10 is typically 20 to 30% too narrow, by our tests."], "caution": "Some of these results are doubtful; see the notes after them.", "values": {"sites": {"Cs1": {"Vzz_1e21_V_per_m2": -8.34, "asymmetry": 0.64, "isotope": "133Cs", "quadrupole_coupling_size_MHz": 0.692, "highest_NQR_line_MHz": 0.142}, "Cs2": {"Vzz_1e21_V_per_m2": -6.13, "asymmetry": 0.94, "isotope": "133Cs", "quadrupole_coupling_size_MHz": 0.508, "highest_NQR_line_MHz": 0.099}, "Cs3": {"Vzz_1e21_V_per_m2": 8.38, "asymmetry": 0.59, "isotope": "133Cs", "quadrupole_coupling_size_MHz": 0.695, "highest_NQR_line_MHz": 0.144}, "Cs4": {"Vzz_1e21_V_per_m2": 5.93, "asymmetry": 0.7, "isotope": "133Cs", "quadrupole_coupling_size_MHz": 0.492, "highest_NQR_line_MHz": 0.1}, "Zn": {"Vzz_1e21_V_per_m2": -1.26, "asymmetry": 0.4, "Vzz_axis": "along b", "isotope": "67Zn", "quadrupole_coupling_size_MHz": 3.71, "highest_NQR_line_MHz": 1.08}, "H1": {"Vzz_1e21_V_per_m2": 0.04, "asymmetry": 0.89, "isotope": "2H", "quadrupole_coupling_size_MHz": 0.0028, "highest_NQR_line_MHz": 0.0027}, "H2": {"Vzz_1e21_V_per_m2": 0.65, "asymmetry": 0.0, "isotope": "2H", "quadrupole_coupling_size_MHz": 0.045, "highest_NQR_line_MHz": 0.033}, "H3": {"Vzz_1e21_V_per_m2": 0.62, "asymmetry": 0.03, "isotope": "2H", "quadrupole_coupling_size_MHz": 0.043, "highest_NQR_line_MHz": 0.033}, "H4": {"Vzz_1e21_V_per_m2": 0.083, "asymmetry": 0.0, "isotope": "2H", "quadrupole_coupling_size_MHz": 0.0058, "highest_NQR_line_MHz": 0.0043}, "H5": {"Vzz_1e21_V_per_m2": 0.68, "asymmetry": 0.1, "isotope": "2H", "quadrupole_coupling_size_MHz": 0.047, "highest_NQR_line_MHz": 0.036}}}, "structure": {"cell": {"a": 12.31, "b": 6.064, "c": 8.736, "beta": 120.96}, "sites": [["Cs", "2a", 0, 0, 0], ["Cs", "2a", 0.2243, 0, 0.7752], ["Cs", "2a", 0.422, 0, 0.4827], ["Cs", "2a", 0.6805, 0, 0.3572], ["Zn", "2a", 0.6904, 0, 0.9768], ["H", "2a", 0.1596, 0, 0.4003], ["H", "2a", 0.54, 0, 0.9263], ["H", "2a", 0.6992, 0, 0.7934], ["H", "2a", 0.9418, 0, 0.6197], ["H", "4b", 0.26, 0.2772, 0.0962]], "relaxed_in": "r²SCAN+rVV10", "starting_structure": "a calculated one from the Alexandria database"}, "ground_state": {"method": "r²SCAN+rVV10", "program": "dft", "energy_above_hull_meV_per_atom": 57, "magnetic_order": "none"}, "notes_on_the_results": {"notes": ["Where the asymmetry is near 1, Vzz's sign and axis say little."]}, "run_times": {"this_property": ["r²SCAN+rVV10 single point with electric field gradients (11 atoms, 144 k-points): 20 s on 16 vCPUs (Intel Xeon)."]}}